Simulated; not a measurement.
{"film": "amorphous In–Zn oxide (In:Zn = 1:2)", "defect": "an oxygen vacancy", "method": "Plane-wave PAW DFT in VASP 6.6.1, with the potentials In_d, Ga_d_GW, Zn, O and H, at 450 eV, in a periodic amorphous cell of about 72 metal atoms, made self-consistent at the one k-point (¼, ¼, ¼). Each run begins with a rough one in PBEsol, which in a charged cell gives a BRMIX warning, as it starts from neutral atoms. Every run is a single point at a structure that r²SCAN relaxed in our DFT code, in a cell that a learned potential had quenched. A defect's structure is a minimum from a search about one site. It needn't be the lowest there, nor its charge the stable one. The cell has one defect for about 100 O, and a uniform background cancels any charge. Its O are matched to the perfect film's by the least movement, which also names any vacant site, and a distance from the defect is from the nearest of that site and its H. r²SCAN and LAK are meta-GGAs, and HSE06 is a screened hybrid. A shift is a core electron's binding energy, as XPS sees it, less its element's mean in the perfect cell. An initial-state shift has no hole, and is that of the depth of r²SCAN's 1s level, for the metals too. A shift with the hole comes from the cost in total energy of taking an electron from one atom's O 1s, In 3d, Ga 2p or Zn 2p shell and out of the cell, while the valence electrons relax, without spin, and the atoms and the other core electrons are held. That cost less the 1s level's depth is set against its mean over eight O, or two atoms of that metal, drawn at random from the perfect cell, and the difference is added to the initial-state shift. A defect's cell is aligned with the perfect one on the levels of the half of the atoms that lie furthest from the defect. The atoms described are any hydroxyl's O, the nearest metal to any H on metal and, where electrons are trapped, the nearby metal or pair of metals whose spheres gain most s electrons in r²SCAN. Beside an H, those must also match the metals that hold the electrons in our DFT code. If that leaves no O or no metal, the most changed one is added, which is that within 4 Å whose 1s level the defect moves most, up or down. In, Ga and Zn count as bonded to O within 2.65, 2.35 and 2.5 Å, and to H within 2.45, 2.2 and 2.25, and H to O within 1.3.", "film's_making": "The film is modelled by 7 cubic, periodic and stoichiometric cells of 156 atoms, with no surface and no hydrogen of their own. A learned potential cooled each from a melt, at 10 K/ps from 1,900 to 700 K, at no pressure. 1 more of this film's cells was dropped for beginning to crystallise. r²SCAN relaxed the cells to zero pressure, though a cube keeps a shear stress of about 1 GPa, and aged them: it put a vacancy (neutral, and +2) or a proton at each O, or a hydride beside each metal atom, relaxed, undid that and relaxed again, and kept any form that was over 0.04 eV lower with no O–O or metal–metal bond. A wider search can still find lower ones. A sputtered or ALD film isn't made so, and its structure may differ.", "known_errors": "An initial-state shift can have the wrong sign beside a defect: in our first 450 or so defects, r²SCAN's hole added 0.4 to 1.0 eV at a hydroxyl, and took 0.3 to 1.0 eV from a metal with trapped electrons, 0.2 ± 0.1 from a hydride's metal and 0.1 ± 0.2 from an O beside a vacancy. Beside a charged defect that was alone, with no free carriers, the shifts would be roughly 0.2 eV higher for each positive charge and lower for each negative one, which can be 100% of them, and that isn't added. The few drawn atoms leave the zero of the shifts with a hole unsure by about 0.04 eV, or 8% of a shift of 0.5 eV. In five defects' cells, a cutoff of 600 eV or four k-points moved r²SCAN's shifts by at most 0.01 eV, or 2% of their mean size. Between gases, such shifts were within about 5% of those of PySCF with all electrons, though each metal had only two or three gases. No larger cell was tried, and no second code has repeated a film.", "lab_check": "Against hydroxyls' measured O 1s shifts in eight crystalline hydroxides and oxyhydroxides, r²SCAN's were 14% (0.16 eV) off on average, mostly too small, which passes our bar of 25%. LAK's and HSE06's were 12% off. In amorphous InGaZnO₄, ZnGa₂O₄ and ZnAl₂O₄, seven separations of O 1s from a metal's line, less the same in that metal's own oxide, were 92% (0.23 eV) off in r²SCAN, which misses that bar, though the sources themselves scatter by 0.1 to 0.3 eV. The shifts of metal–metal bonds in GaSe and InSe had the right sign and were 33% too small, but are too few for a test. No shift at a vacancy or a hydride was checked.", "series": "XPS shifts: oxygen vacancies in amorphous In–Zn oxide (In:Zn = 1:2)", "cell": {"name": "cell 4, site 141", "atoms_with_no_defect": "In24 Zn48 O84", "side_Å": 12.48, "film's_density_g/cm³": 6.17}, "charge": "+2", "metals_about_the_vacant_site_in_the_perfect_film": "InZn3", "atoms_within_4_Å_of_the_defect_or_described_below,_by_their_numbers_in_this_cell,_xyz_in_Å": "the vacant site: 0.00 0.00 0.00; Zn 25: -1.21 1.39 -0.85; Zn 45: -1.24 -0.39 1.63; O 76: -0.56 -2.02 0.50; O 89: -0.92 -0.17 -1.99; Zn 54: 2.24 1.14 0.01; O 112: 2.54 -0.74 0.14; O 74: -2.50 0.74 0.52; In 4: -0.47 -2.23 -1.55; In 18: 1.50 -1.92 1.51; O 104: -0.56 1.22 2.59; O 143: 1.76 1.43 -1.85; Zn 59: 1.06 -0.04 -2.96; O 92: -1.05 3.10 0.16; O 123: 0.25 -1.28 3.03; Zn 33: 0.11 2.85 1.76; O 94: 1.39 -1.90 -2.41; O 103: 1.98 2.70 1.09; Zn 62: -2.22 -2.84 1.17; O 84: -2.57 2.19 -2.06; Zn 38: 3.19 -1.73 -1.63", "about_this_form": ["The film doesn't go back once this defect is undone, so its changes include a lasting rearrangement."], "atoms": [{"line": "O 1s of atom 89", "is": "the most changed O within 4 Å", "neighbours_(and_how_many_O_each_metal_has)": "Zn at 1.96 Å (4 O), In at 2.15 Å (5 O), In at 2.15 Å (4 O), Zn at 2.21 Å (5 O)", "from_the_defect_Å": 2.2, "in_the_perfect_film": "In at 2.04 Å (5 O), In at 2.10 Å (6 O), In at 2.20 Å (5 O), Zn at 2.40 Å (5 O)", "moved_from_there_Å": 1.43, "initial-state_shift_in_r²SCAN_eV": 0.43, "of_which_the_change_from_the_perfect_film_eV": 0.84, "shift_with_the_hole_eV": {"r²SCAN": 0.41, "LAK": 0.43, "HSE06": 0.43}}, {"line": "Zn 2p of atom 54", "is": "the most changed metal within 4 Å", "neighbours": "O at 1.92, 1.92 and 1.94 Å; nearest metal Zn at 2.86 Å", "from_the_defect_Å": 2.52, "in_the_perfect_film": "O at 1.95, 1.96, 1.98 and 1.98 Å; nearest metal Zn at 3.06 Å", "moved_from_there_Å": 0.58, "initial-state_shift_in_r²SCAN_eV": 0.84, "of_which_the_change_from_the_perfect_film_eV": 1.02, "shift_with_the_hole_eV": {"r²SCAN": 0.82, "LAK": 0.85, "HSE06": 0.88}}], "other_atoms_within_4_Å": {"columns": "the atom (and its neighbours), its distance from the defect in Å, its initial-state shift in r²SCAN, and the change in that from the perfect film, in eV", "rows": ["Zn 25 (4 O, was 5 O) 2.03 0.58 0.74", "Zn 45 (5 O) 2.09 0.41 0.21", "O 76 (In2Zn2) 2.15 0.78 0.51", "O 112 (InZn3) 2.65 0.46 0.36", "O 74 (In2Zn2, was In2Zn3) 2.65 0.32 0.42", "In 4 (4 O, was 5 O) 2.76 0.66 0.50", "In 18 (5 O) 2.86 0.21 -0.06", "O 104 (InZn3) 2.92 0.26 0.31", "O 143 (InZn3) 2.93 0.24 0.14", "Zn 59 (5 O, was 4 O) 3.15 -0.21 -0.28", "O 92 (In2Zn2) 3.27 0.73 0.56", "O 123 (In2Zn2) 3.30 -0.21 -0.15", "Zn 33 (4 O) 3.35 -0.02 0.14", "O 94 (InZn3) 3.37 0.40 -0.06", "O 103 (InZn3) 3.52 0.72 0.30", "Zn 62 (4 O) 3.79 0.28 0.24", "O 84 (In2Zn2, was InZn2) 3.96 -0.01 0.36", "Zn 38 (4 O) 3.98 0.48 0.03"]}, "initial-state_shifts_in_r²SCAN_of_the_cell's_83_O": {"mean_change_from_the_perfect_film_of_the_11_within_4_Å_eV": 0.33, "greatest_eV": {"here": 0.78, "at_the_same_sites_in_the_perfect_film": 0.56}, "number_over_+0.8_eV": {"here": 0, "at_the_same_sites_in_the_perfect_film": 0}}, "rough_addition_to_the_shifts_beside_the_defect_if_it_were_alone,_with_no_background_or_free_carriers,_as_a_point_charge_in_the_film's_calculated_static_permittivity_eV": 0.38, "mean_seconds_for_one_hole_on_16_vCPUs,_with_the_last_two_starting_from_r²SCAN's_orbitals": {"the start in PBEsol": 234, "r²SCAN": 485, "LAK": 487, "HSE06": 2426}, "run_times": ["r²SCAN ground state, with core levels and field gradients, in VASP, 2 runs (155 to 156 atoms): 622 to 675 s each on 16 vCPUs (AMD EPYC).", "single points with a core hole in r²SCAN, then LAK, then HSE06, in VASP, 2 runs (155 atoms): 3,391 to 3,878 s each on 16 vCPUs (AMD EPYC).", "LAK ground state, with core levels and field gradients, in VASP (155 atoms): 534 s on 16 vCPUs (AMD EPYC).", "HSE06 ground state, with core levels and field gradients, in VASP (155 atoms): 2,267 s on 16 vCPUs (AMD EPYC)."]}